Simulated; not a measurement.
{"material": "amorphous TiO₂", "defect": "interstitial Cl", "method": "These results are calculated by density functional theory, in the hybrid HSE06 unless a key names another functional. The film is modelled by 6 periodic cells, with no surface, which were chosen from 8 for a low energy and a wide gap. First the learned potential PET-MAD-S 1.6 quenched them from the melt at about 50 K/ps, with springs to keep hot anions from pairing. r²SCAN then aged each by keeping whichever of over 100 local disturbances lowered it, and r²SCAN+rVV10 relaxed it to zero stress. Plain r²SCAN then relaxed its atoms once more. Each site is a random hollow of a cell. The film only relaxes about the defect, and isn't melted or annealed with it, so an impurity that was there during growth may be bonded otherwise. The search can move the defect by a bond or more, and to another place at each charge. Our plane-wave PAW DFT code relaxed each charge at fixed volume and spin, first in r²SCAN (500 eV) from distorted starts and from the neighbouring charges' structures, and then in HSE06 (450 eV) from the best of those, at Γ. Spin–orbit coupling and zero-point motion are left out. Charged cells have Kumagai and Oba's correction, and vertical levels that of Gake et al., both in our own code, with the film's dielectric constants from perturbation theory in r²SCAN, at Γ in one to three of its cells.", "known_error": "In our tests, mostly on vacancies, H and main-group guests in oxides and nitrides, a site's thermodynamic level in HSE06 moved by 0.05 eV in VASP at the same structures (root mean square), by 0.2 in a cell four times as large, and by 0.2 with 60% more starts, which moved a mean of six sites by 0.1. Most hardly moved, and a few by 1 eV or more. Those starts moved HSE06's vertical levels by 0.4 eV, and formation energies in both HSE06 and r²SCAN by 0.2, apart from two sites in Si₃N₄. Where we compared them, HSE06's gaps of such cells lay from about 1.5 eV under measured ones (SiO₂ and AlN) to about 1 over (Nb₂O₅), so whether a level near an edge is in a real film's gap isn't settled.", "check_against_measurements": "In HSE06, eleven vertical levels in amorphous oxides were 0.9 eV from measured absorption, photoemission and detrapping energies (root mean square), which misses our bar of 0.6, though an absorption also has the attraction that these leave out. The error in a change was 1.2 eV, against 2.1 for predicting none. HSE06's thermodynamic levels in two silicate glasses failed against redox potentials in melts: under 80% of pairs were in order, and changes were worse than predicting none. A melt compensates each charge and these cells don't, and the errors follow the defect's charge, by about 1 eV for each unit.", "definitions": "A level is the Fermi level at which two relaxed charges are equal in energy, whatever barrier lies between them. A vertical level keeps the atoms of its first charge, and has no attraction between electron and hole. Each method's edges are its own highest filled and lowest empty levels of the same cell with nothing added. They can be tail states, and they and the film's own traps can lie on the miscoordinated atoms that a fast quench leaves. U is the level at which a charge gains an electron less that at which it loses one. It is given only at sites where every carrier is on or beside the defect, so its mean needn't be the difference of the mean levels. A carrier counts as spread if under about half of it lies in a sphere of 15 atoms' volume. So small a cell can't hold a shallow, hydrogen-like state. A state with no unpaired electron is spin-restricted. Each method has its own state of each charge, which is the lowest that it found, except that one with a spread carrier has to be 0.7 eV lower to count, and one with a carrier trapped elsewhere 0.5 eV. Charges that weren't tried can be lower, as the film itself can trap further carriers. A bond is any contact within 0.45 Å of the covalent radii's sum that no third atom bridges at over 80°. Formation energies have the Fermi level at the method's own valence edge, and exchange atoms with Cl₂ molecules. They leave out what the glass itself gained, where undoing the defect shows a gain. An atom's spin or share is that in its Voronoi cell.", "charges_tried": ["+1", "0", "−1"], "site": "3 of 6", "place_angstrom": [3.85, 5.18, 8.5], "the_host_cells_atoms_by_number_of_bonds_in_r2scan": {"O": {"2": 15, "3": 51, "4": 6}, "Ti": {"5": 11, "6": 23, "7": 2}}, "structure_before_relaxing_made_from_the_r2scan_host": {"lattice_angstrom": [[10.487, 0.106, 0.014], [0.114, 10.981, 0.241], [0.017, 0.239, 10.713]], "positions_angstrom": {"O1": [6.76, 10.45, 10.22], "O2": [5.53, 4.83, 2.28], "O3": [4.77, 5.55, 10.15], "O4": [4.25, 8.07, 8.54], "O5": [6.57, 1.28, 1.33], "O6": [2.35, 3.66, 6.35], "O7": [2.44, 10.53, 4.53], "O8": [7.01, 5.62, 9.1], "O9": [0.89, 9.74, 0.11], "O10": [2.96, 9.18, 2.09], "O11": [5.14, 6.14, 7.32], "O12": [2.54, 11.28, 7.85], "O13": [1.26, 11.02, 2.43], "O14": [10.51, 5.24, 1.99], "O15": [5.25, 8.4, 5.93], "O16": [8.03, 5.24, 6.68], "O17": [10.33, 3.77, 10.89], "O18": [1.51, 1.32, -0.18], "O19": [10.34, 4.93, 7.31], "O20": [3.52, 6.74, 1.22], "O21": [10.3, 7.32, 6.8], "O22": [0.78, 2.41, 7.95], "O23": [7.03, 9.34, 4.1], "O24": [3.74, 6.77, 4.85], "O25": [6.07, 3.58, 7.82], "O26": [4.7, 3.18, 0.64], "O27": [0.74, 2.7, 3.22], "O28": [9.84, 6.08, 9.46], "O29": [2.83, 9.12, 6.83], "O30": [0.33, 7.08, 0.6], "O31": [8.21, 10.33, 1.95], "O32": [8.21, 3.77, 2.57], "O33": [4.35, 1.87, 6.59], "O34": [9.52, 1.55, 1.7], "O35": [2.28, 6.34, 6.64], "O36": [9.49, 0.78, 10.05], "O37": [1.32, 7.17, 3.48], "O38": [3.7, 0.89, 0.93], "O39": [1.83, 5.41, 9.43], "O40": [3.73, 10.24, 10.18], "O41": [3.15, 4.97, 3.31], "O42": [10.23, 10.97, 6.58], "O43": [1.46, 1.49, 5.5], "O44": [0.58, 9.13, 5.17], "O45": [6.75, 1.93, 5.93], "O46": [3.51, 2.12, 3.72], "O47": [2.32, 4.02, 0.86], "O48": [6.95, 8.31, 8.52], "O49": [8.75, 9.08, 10.48], "O50": [0.47, 4.95, 4.96], "O51": [6.54, 6.06, 4.81], "O52": [5.69, 9.83, 1.75], "O53": [7.14, 3.56, 0.11], "O54": [5.52, 7.39, 3.0], "O55": [8.14, 7.61, 2.1], "O56": [1.34, 7.93, 8.83], "O57": [5.59, 1.83, 9.49], "O58": [9.43, 2.62, 5.8], "O59": [5.1, 4.12, 5.14], "O60": [5.49, 11.17, 4.68], "O61": [5.88, 7.73, 0.26], "O62": [5.42, 10.62, 7.65], "O63": [3.34, 3.02, 9.01], "O64": [6.24, 2.22, 3.41], "O65": [7.73, 0.83, 7.91], "O66": [9.6, 9.26, 8.29], "O67": [8.37, 7.79, 5.57], "O68": [8.86, 3.25, 8.81], "O69": [8.22, 0.63, 4.18], "O70": [10.38, 9.05, 2.5], "O71": [9.11, 6.4, 3.88], "O72": [7.87, 10.01, 6.6], "Ti73": [10.1, 7.09, 2.41], "Ti74": [6.88, 0.27, 3.06], "Ti75": [0.61, 5.41, 10.81], "Ti76": [2.98, 2.71, 10.76], "Ti77": [8.49, 1.1, 5.98], "Ti78": [5.48, 0.38, 0.22], "Ti79": [4.95, 5.67, 3.89], "Ti80": [7.42, 7.51, 3.91], "Ti81": [9.43, 6.11, 5.74], "Ti82": [3.8, 7.49, 6.71], "Ti83": [4.58, 8.16, 1.65], "Ti84": [1.9, 1.37, 3.67], "Ti85": [1.07, 6.27, 8.04], "Ti86": [3.83, 9.94, 8.34], "Ti87": [7.85, 9.9, 8.75], "Ti88": [0.51, 3.39, 6.18], "Ti89": [2.47, 10.56, 0.81], "Ti90": [1.44, 9.22, 3.44], "Ti91": [6.04, 1.59, 7.64], "Ti92": [1.59, 10.61, 6.23], "Ti93": [5.01, 2.14, 4.78], "Ti94": [0.11, 8.61, 9.93], "Ti95": [6.15, 4.94, 6.49], "Ti96": [5.8, 7.1, 9.22], "Ti97": [2.7, 2.28, 7.46], "Ti98": [3.92, 4.97, 1.14], "Ti99": [9.79, -0.08, 1.13], "Ti100": [6.17, 9.84, 5.77], "Ti101": [9.58, 9.05, 6.4], "Ti102": [9.91, 3.35, 2.09], "Ti103": [5.78, 3.96, 9.72], "Ti104": [6.61, 3.27, 1.87], "Ti105": [2.11, 5.84, 4.5], "Ti106": [8.69, 4.97, 8.52], "Ti107": [7.34, 8.94, 0.95], "Ti108": [10.29, 2.3, 9.58], "Cl109": [3.85, 5.18, 8.5]}}, "gap_in_hse06_ev": 4.27, "gap_in_r2scan_ev": 3.01, "levels": [{"charges": "+1/0", "above_valence_edge_in_hse06_ev": 2.29, "below_conduction_edge_in_hse06_ev": 1.98, "above_valence_edge_in_r2scan_ev": 1.3}, {"charges": "0/−1", "above_valence_edge_in_hse06_ev": 0.95, "below_conduction_edge_in_hse06_ev": 3.32, "above_valence_edge_in_r2scan_ev": 0.3}, {"charges": "+1/−1", "above_valence_edge_in_hse06_ev": 1.62, "below_conduction_edge_in_hse06_ev": 2.65, "above_valence_edge_in_r2scan_ev": 0.8}], "vertical_levels": [{"from_charge": "0", "to_charge": "−1", "above_valence_edge_in_hse06_ev": 2.6, "below_conduction_edge_in_hse06_ev": 1.67}], "u_by_charge_in_hse06_ev": {"0": -1.33}, "states_in_hse06": [{"charge": "+1", "unpaired_electrons": 0, "carriers": "on or beside the defect", "lowest_of_the_charges_tried_at_fermi_levels": "below 1.62 eV", "formation_energy_in_hse06_ev": 0.21, "formation_energy_in_r2scan_ev": 0.67, "correction_included_in_hse06_ev": 0.24, "bonds_of_the_added_Cl": "O at 1.64, Ti at 2.66 Å", "new_bonds_between_anions": ["O39–Cl109 at 1.64 Å"], "other_minima": [{"uncorrected_energy_over_this_in_hse06_ev": 0.32, "unpaired_electrons": 0}], "unpaired_electrons_tried_in_either_method": [0, 2], "starts": {"HSE06": 2, "r²SCAN": 32}, "largest_force_ev_per_angstrom": 0.021, "relaxed_positions_of_atoms_that_moved_over_0.15_angstrom": {"O3": [4.99, 5.62, 10.25], "O5": [6.44, 1.35, 1.42], "O6": [2.29, 4.0, 5.58], "O7": [2.02, 10.7, 4.25], "O8": [7.08, 5.57, 8.95], "O12": [2.16, 10.94, 8.02], "O13": [1.88, 13.02, 2.2], "O14": [10.51, 5.04, 1.98], "O16": [7.99, 5.14, 6.54], "O17": [10.46, 3.61, 10.96], "O18": [1.88, 1.66, -0.87], "O19": [10.31, 4.88, 7.08], "O21": [9.97, 7.22, 6.98], "O22": [0.89, 2.55, 7.74], "O25": [5.82, 3.6, 7.85], "O26": [4.51, 3.18, 0.55], "O27": [0.47, 2.73, 3.94], "O28": [10.02, 5.83, 9.42], "O29": [3.05, 9.28, 6.67], "O30": [0.11, 6.98, 0.63], "O31": [8.09, 10.43, 1.93], "O32": [8.46, 3.39, 2.58], "O33": [4.13, 1.93, 6.68], "O34": [9.92, 1.23, 1.88], "O35": [2.19, 6.52, 6.64], "O36": [9.66, 0.99, 10.01], "O37": [1.02, 7.12, 3.4], "O38": [3.67, 0.69, 0.8], "O39": [1.75, 4.87, 8.94], "O40": [3.69, 9.61, 10.36], "O41": [3.24, 5.02, 3.14], "O43": [1.71, 1.45, 5.77], "O44": [0.74, 8.92, 5.37], "O45": [6.59, 1.79, 6.11], "O46": [3.62, 2.16, 3.86], "O47": [2.32, 4.35, 0.64], "O49": [8.84, 9.4, 10.58], "O50": [0.29, 5.09, 4.8], "O51": [6.48, 6.2, 4.86], "O53": [7.2, 3.72, 0.28], "O56": [1.29, 7.73, 8.97], "O57": [6.03, 2.05, 9.64], "O58": [9.35, 2.54, 5.98], "O62": [5.47, 10.51, 7.47], "O63": [4.11, 0.82, 8.83], "O64": [6.29, 2.28, 3.55], "O67": [8.69, 7.88, 5.17], "O70": [10.55, 9.55, 2.56], "O71": [8.76, 6.09, 3.7], "Ti73": [9.99, 6.76, 2.46], "Ti75": [0.63, 5.28, 10.91], "Ti76": [2.79, 2.64, 11.25], "Ti81": [9.32, 6.05, 5.57], "Ti84": [2.0, 1.58, 3.81], "Ti85": [0.92, 6.3, 7.86], "Ti88": [0.51, 3.31, 5.91], "Ti89": [2.63, 10.22, 0.71], "Ti90": [1.37, 8.98, 3.52], "Ti91": [5.75, 1.5, 7.84], "Ti93": [5.1, 2.17, 4.94], "Ti97": [2.59, 1.71, 7.76], "Ti99": [9.61, -0.22, 0.95], "Ti102": [10.16, 3.01, 2.28], "Ti103": [5.96, 4.04, 9.79], "Ti104": [6.75, 3.23, 1.99], "Ti105": [2.18, 5.47, 4.63], "Ti106": [8.78, 4.95, 8.35], "Ti108": [10.42, 2.44, 9.46], "Cl109": [3.17, 4.21, 8.45]}}, {"charge": "0", "unpaired_electrons": 1, "carriers": "on or beside the defect", "formation_energy_in_hse06_ev": 2.5, "formation_energy_in_r2scan_ev": 1.97, "bonds_of_the_added_Cl": "Ti at 2.45, Ti at 2.72, Ti at 2.73 Å", "atoms_with_most_spin": [{"atom": "O39", "spin": 0.56, "from_the_added_atom_angstrom": 2.3, "bonds": "Ti at 1.90, Ti at 1.94 Å"}, {"atom": "Cl109", "spin": 0.28}, {"atom": "O28", "spin": 0.11, "from_the_added_atom_angstrom": 4.5, "bonds": "Ti at 1.84, Ti at 1.96, Ti at 2.27 Å"}], "unpaired_electrons_tried_in_either_method": [1], "starts": {"HSE06": 2, "r²SCAN": 32}, "largest_force_ev_per_angstrom": 0.025, "relaxed_positions_of_atoms_that_moved_over_0.15_angstrom": {"O2": [5.68, 4.83, 2.31], "O3": [4.93, 5.62, 10.24], "O6": [2.32, 3.96, 5.67], "O7": [1.97, 10.72, 4.22], "O8": [7.03, 5.57, 8.94], "O10": [2.8, 9.29, 2.07], "O12": [2.14, 10.9, 7.95], "O13": [1.93, 13.11, 2.24], "O14": [10.54, 5.0, 2.03], "O15": [5.34, 8.34, 5.82], "O17": [10.48, 3.57, 10.98], "O18": [1.72, 1.26, -0.54], "O19": [10.32, 4.86, 7.13], "O21": [10.04, 7.23, 6.96], "O22": [0.93, 2.5, 7.84], "O26": [4.54, 3.2, 0.71], "O27": [0.46, 2.71, 3.97], "O28": [9.86, 5.91, 9.46], "O29": [3.06, 9.25, 6.6], "O30": [0.14, 6.93, 0.65], "O32": [8.47, 3.37, 2.48], "O33": [4.2, 1.92, 6.57], "O34": [10.0, 1.17, 1.88], "O36": [9.53, 0.93, 10.02], "O37": [1.1, 7.09, 3.41], "O38": [3.75, 0.74, 0.79], "O39": [1.48, 4.96, 9.17], "O40": [3.58, 9.7, 10.25], "O41": [3.28, 4.99, 3.19], "O43": [1.73, 1.45, 5.77], "O44": [0.74, 8.9, 5.34], "O45": [6.63, 1.75, 6.05], "O46": [3.64, 2.13, 3.86], "O47": [2.33, 4.35, 0.7], "O49": [8.78, 9.3, 10.56], "O50": [0.34, 5.07, 4.86], "O51": [6.5, 6.2, 4.83], "O53": [7.14, 3.71, 0.21], "O56": [1.28, 7.75, 8.94], "O57": [5.89, 2.04, 9.61], "O58": [9.38, 2.52, 6.05], "O62": [5.48, 10.5, 7.45], "O63": [4.03, 0.82, 8.68], "O64": [6.33, 2.3, 3.5], "O67": [8.66, 7.87, 5.22], "O70": [10.49, 9.43, 2.55], "O71": [8.83, 6.12, 3.73], "Ti73": [10.07, 6.72, 2.48], "Ti75": [0.6, 5.26, 10.87], "Ti76": [2.8, 2.65, 11.24], "Ti77": [8.4, 1.05, 6.09], "Ti81": [9.36, 6.06, 5.6], "Ti84": [2.0, 1.59, 3.81], "Ti85": [0.96, 6.27, 7.9], "Ti88": [0.51, 3.31, 5.96], "Ti89": [2.55, 10.41, 0.54], "Ti90": [1.38, 8.98, 3.45], "Ti91": [5.77, 1.48, 7.79], "Ti92": [1.53, 10.5, 6.13], "Ti93": [5.14, 2.19, 4.88], "Ti97": [2.64, 1.69, 7.6], "Ti99": [9.6, -0.26, 0.95], "Ti102": [10.17, 2.99, 2.27], "Ti105": [2.22, 5.43, 4.7], "Ti106": [8.75, 4.92, 8.38], "Ti108": [10.43, 2.34, 9.52], "Cl109": [3.34, 3.72, 8.79]}}, {"charge": "−1", "unpaired_electrons": 0, "lowest_of_the_charges_tried_at_fermi_levels": "above 1.62 eV", "formation_energy_in_hse06_ev": 3.45, "formation_energy_in_r2scan_ev": 2.27, "correction_included_in_hse06_ev": -0.17, "bonds_of_the_added_Cl": "Ti at 2.38, Ti at 2.62, Ti at 2.65 Å", "unpaired_electrons_tried_in_either_method": [0, 2], "starts": {"HSE06": 1, "r²SCAN": 20}, "largest_force_ev_per_angstrom": 0.013, "relaxed_positions_of_atoms_that_moved_over_0.15_angstrom": {"O2": [5.7, 4.81, 2.34], "O3": [4.93, 5.58, 10.26], "O6": [2.35, 3.97, 5.71], "O7": [1.99, 10.72, 4.26], "O8": [7.01, 5.53, 8.89], "O10": [2.81, 9.28, 2.11], "O12": [2.16, 10.91, 7.98], "O13": [1.93, 12.98, 2.24], "O14": [10.58, 5.05, 2.03], "O15": [5.35, 8.33, 5.84], "O16": [8.08, 5.15, 6.55], "O17": [10.58, 3.59, 10.93], "O18": [1.73, 1.2, -0.52], "O21": [9.99, 7.24, 7.01], "O22": [0.97, 2.51, 7.88], "O26": [4.58, 3.16, 0.76], "O27": [0.5, 2.76, 3.96], "O28": [9.8, 5.91, 9.51], "O29": [3.09, 9.26, 6.61], "O30": [0.17, 7.01, 0.64], "O32": [8.51, 3.4, 2.45], "O34": [9.96, 1.21, 1.89], "O35": [2.21, 6.49, 6.69], "O36": [9.51, 0.94, 10.05], "O37": [1.12, 7.1, 3.43], "O38": [3.77, 0.72, 0.79], "O39": [1.79, 5.64, 9.48], "O40": [3.55, 9.68, 10.27], "O41": [3.3, 4.99, 3.24], "O43": [1.73, 1.47, 5.8], "O44": [0.75, 8.91, 5.38], "O45": [6.65, 1.73, 6.05], "O46": [3.65, 2.16, 3.88], "O47": [2.36, 4.25, 0.82], "O49": [8.74, 9.31, 10.56], "O50": [0.35, 5.08, 4.93], "O51": [6.53, 6.2, 4.86], "O53": [7.14, 3.71, 0.2], "O56": [1.2, 8.01, 8.81], "O57": [5.94, 2.02, 9.62], "O58": [9.41, 2.53, 6.06], "O59": [5.26, 4.14, 5.19], "O62": [5.52, 10.46, 7.48], "O63": [4.07, 0.78, 8.69], "O64": [6.36, 2.3, 3.51], "O67": [8.68, 7.9, 5.22], "O70": [10.5, 9.47, 2.6], "O71": [8.86, 6.14, 3.74], "Ti73": [10.1, 6.73, 2.48], "Ti76": [2.81, 2.65, 11.24], "Ti84": [2.01, 1.61, 3.82], "Ti88": [0.54, 3.31, 6.04], "Ti89": [2.55, 10.41, 0.57], "Ti90": [1.39, 8.99, 3.49], "Ti91": [5.8, 1.46, 7.8], "Ti93": [5.16, 2.19, 4.88], "Ti97": [2.69, 1.69, 7.63], "Ti99": [9.59, -0.23, 0.98], "Ti102": [10.23, 3.03, 2.25], "Ti104": [6.76, 3.27, 1.92], "Ti105": [2.23, 5.44, 4.75], "Ti106": [8.77, 4.9, 8.39], "Ti108": [10.45, 2.33, 9.55], "Cl109": [3.4, 3.59, 8.87]}}]}